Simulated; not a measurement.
{"formula": "Mo2CoNi6", "space_group": "C2/m", "property": "relaxed structure and formation energy", "method": {"name": "r²SCAN", "program": "dft", "known_error": "On magnetic metals in our tests, it missed measured formation enthalpies by 0.08 eV per atom and volumes by 2% on average. Its competing phases and elements may have used any of our builds. Put on one zero, their energies agreed within 0.13 meV per atom in nine of ten, but about one magnetic run in fifty ended in another state."}, "notes": ["A learned potential took the relaxation's first steps, and DFT finished it. No distortion of lower symmetry was looked for, except any that an order of spins or orbitals brings, so the crystal may be unstable against one.", "The hull is built from a list of measured and predicted phases of these elements, in the same method. Most of those were relaxed by a learned potential and then loosely by DFT, which in a few left the potential's cell as it was.", "In our tests the cohesive energies of 22 transition metals missed by 0.4 eV per atom on average, and a compound carries its elements' errors in proportion.", "The states at the Fermi level are averaged over about 0.1 eV.", "A label such as Ni1 counts that element's sites, in the structure's order.", "The formation energy is relative to bcc Mo, ferromagnetic fcc Co (lower in r²SCAN than its usual form) and ferromagnetic fcc Ni.", "Our list of phases has no other structure of this formula, so none was compared.", "r²SCAN puts the magnetic metals Cr, Fe and Co too low in energy beside many of their compounds, so one that has been made can seem unstable, most of all where that element is among its competing phases. In our tests, the formation energies of CoSb, Co₂P, Zr₂Co, HfCo₂, FeGe, FeSi and Cr₃Si lay about 0.1 to 0.2 eV per atom above measured ones, but those of Pt's alloys with Cr or Fe (CrPt₃, FePt, FePt₃ and Fe₃Pt) lay about as far below.", "r²SCAN can give a metal moments that are too large, or that the real one lacks, and can choose the wrong order."], "caution": "Some of these results are doubtful; see the notes after them.", "values": {"formation_energy_eV_per_atom": 0.049, "energy_above_hull_meV_per_atom": 97, "cohesive_energy_eV_per_atom": 4.83, "band_gap_eV": 0.0, "states_at_fermi_level_per_eV_per_atom": 0.99, "unenhanced_sommerfeld_coefficient_mJ_per_K2_per_mol_of_atoms": 2.33, "density_g_per_cm3": 9.65, "volume_Å3_per_atom": 11.53, "magnetic_order": "antiferromagnetic", "kind_of_order_is_decided_in_this_method": false, "net_moment_μB_per_formula_unit": 0.0, "dimensions_of_bonding": 3, "is_polar": false, "nearest_neighbours_Å": {"Mo–Ni": 2.49, "Co–Ni": 2.51, "Mo–Co": 2.51, "Ni–Ni": 2.51}, "neighbours": {"Mo": "9 Ni at 2.49 to 2.58 Å, 2 Co at 2.51 Å and 1 Mo at 2.66 Å [cuboctahedron]", "Co": "4 Mo at 2.51 Å and 8 Ni (2 at 2.51, 2 at 2.53 and 4 at 2.55 Å) [cuboctahedron]", "Ni1": "1 Co at 2.51 Å, 7 Ni at 2.52 to 2.58 Å and 4 Mo (2 at 2.57 and 2 at 2.58 Å) [cuboctahedron]", "Ni2": "8 Ni at 2.51 to 2.58 Å, 3 Mo (2 at 2.51 and 1 at 2.52 Å) and 1 Co at 2.53 Å [cuboctahedron]", "Ni3": "2 Mo at 2.49 and 2.54 Å, 8 Ni (1 at 2.51, 5 at 2.52 and 2 at 2.53 Å) and 2 Co at 2.55 Å [cuboctahedron]"}, "shortest_distances_of_other_pairs_Å": {"Co–Co": 3.6}, "lowest_mixture_of_other_formulas": [{"formula": "MoNi3", "space_group": "Pmmn", "share_of_atoms": 0.84, "formation_energy_eV_per_atom": -0.054, "structure_is_from": "the Materials Project"}, {"formula": "Co3Ni", "space_group": "P6_3/mmc", "share_of_atoms": 0.148, "formation_energy_eV_per_atom": -0.021, "structure_is_from": "the Materials Project"}, {"formula": "Mo", "share_of_atoms": 0.012}], "energy_above_that_mixture_meV_per_atom": 97}, "structure": {"cell": {"a": 10.767, "b": 3.599, "c": 5.659, "beta": 108.78}, "sites": [["Mo", "4i", 0.4408, 0, 0.6733], ["Co", "2a", 0, 0, 0], ["Ni", "4i", 0.1103, 0, 0.6707], ["Ni", "4i", 0.2229, 0, 0.3316], ["Ni", "4i", 0.3322, 0, 0.001]], "relaxed_in": "r²SCAN", "before_relaxation": {"source": "a calculated one from the Alexandria database", "space_group": "C2/m", "cell": {"a": 10.972, "b": 3.577, "c": 5.745, "beta": 108.95}, "sites": [["Mo", "4i", 0.4412, 0, 0.6792], ["Co", "2a", 0, 0, 0], ["Ni", "4i", 0.1094, 0, 0.6681], ["Ni", "4i", 0.2228, 0, 0.3331], ["Ni", "4i", 0.3322, 0, 0.0009]]}}, "notes_on_the_results": {"notes": ["The magnetic order is undecided, since the lowest states are too close to rank with confidence."]}, "run_times": {"relaxation_and_ground_state": ["The learned potential PET-OMat, first guess at the structure, which DFT may not use (9 atoms): 10 s on 4 vCPUs (Intel Xeon).", "r²SCAN single point, 2 runs (9 atoms): 9 s (100 k-points, spin-polarised) and 9 s (360 k-points, light settings) on 4 vCPUs (AMD EPYC).", "r²SCAN single point, 17 runs (spin-polarised): from 9 s (9 atoms, 360 k-points, light settings) to 69 s (36 atoms, 96 k-points, light settings) on 16 vCPUs (AMD EPYC), summing to 8.2 min.", "r²SCAN relaxation, 2 runs (spin-polarised, 5 steps): 26 s (9 atoms, 432 k-points) and 47 s (18 atoms, 210 k-points) on 16 vCPUs (AMD EPYC).", "r²SCAN single point with band energies, 2 runs (18 atoms, 480 k-points, bands at 153 k-points, spin-polarised): 63 to 64 s each on 16 vCPUs (AMD EPYC).", "Together these used 3.1 vCPU-hours."]}}